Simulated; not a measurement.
{"fragment": "HF", "formula": "HF", "face": "CoSi(100)", "about": "Part of a network of reactions for the thermal atomic layer deposition of CoSi on itself. The slab was cut from the crystal at rev-vdW-DF2's lattice (a = 4.419 Å), and is 7.5 Å thick, with its lowest 50% of atoms held and Co and Si outermost. In rev-vdW-DF2 it had the lowest surface energy, by only 1 to 3%, of 29 endings of 6 low-index faces that aren't polar, each in its smallest cell, at chemical potentials midway between those of the film's equilibria with its two neighbouring solids. In rev-vdW-DF2's tests of this slab with Cl, CO and an adatom, a finer k-mesh than the energies' moved an energy of adsorption by up to 0.008 eV (0.5%), a wider cell (where the site was the same) by 0.005 eV (0.3%), and more held layers by 0.01 eV (0.7%), where the percentages are of those energies' mean size. The clean slab has no moment in rev-vdW-DF2, but r²SCAN+rVV10 has a magnetic state that is 20 meV an atom lower, which isn't used.", "method": "Plane-wave PAW DFT. rev-vdW-DF2 made the structures and vibrations, from starts that learned potentials proposed, and r²SCAN+rVV10, optB88-vdW and RPBE are single points on those structures. optB88-vdW is close kin to rev-vdW-DF2, so their agreement shows little, and RPBE has no dispersion, so it binds large fragments too weakly. A star marks what is adsorbed. Each fragment is alone in its cell on a clean face, where a film that grows is crowded and rough. Energies are electronic, with no zero-point energy unless they say so. The slab is Co48Si48, with its lowest 48 atoms held, in a cell of 1.17 nm² by 22.5 Å, with a dipole correction. Its k-mesh is 2×2 shifted for structures and 3×3 for energies, which are extrapolated from a Gaussian smearing of 0.2 eV. Each energy had a search for lower electronic states. rev-vdW-DF2's also tested for a magnet, and the other methods have spin only where it found one. Free molecules and solids were relaxed in rev-vdW-DF2 too, in cells and meshes of their own, and each method has one cutoff for them and the slab. Atoms count as bonded within 1.22 times the sum of their covalent radii plus 0.1 Å, and hollows of different stacking aren't told apart. Wavenumbers are with the slab held still, so by the reduced mass the stretch of a bond to one of its atoms is too low, by up to about half where that atom is much the lighter.", "search": "The learned potential PET-MAD relaxed 32 starts, which were made by docking it at random sites. It then tried 16 changes to the lowest. Another learned potential relaxed 48 more starts. DFT relaxed 4 of the proposed structures.", "known_errors": ["Against 9 binding energies of H, O and small molecules on Ru, Rh and Ir, derived from measurements, the mean absolute error was 0.33 eV (29% of the mean size) in rev-vdW-DF2, 0.49 (43%) in r²SCAN+rVV10, 0.33 (29%) in optB88-vdW and 0.29 (25%) in RPBE. In rev-vdW-DF2, all of them were too strong. RPBE's error is mostly that of NH₃ and two alkanes, which it binds too weakly or not at all. In rev-vdW-DF2, 7 differences between them of over 0.2 eV (0.61 on average) were 25% off, and 100% had the right sign. So rev-vdW-DF2 missed our pass mark (0.2 eV and 25%, with differences under 50% off and 85% right in sign). Trends between faces are barely tested. No measured case had a halogen, a precursor or a large ligand, or was on Mo or a compound.", "A random 75 early fragments were searched again, about three times as hard and from another seed. In rev-vdW-DF2 that found a state over 0.1 eV lower (3% of a mean formation energy) in 6 of them, by at most 0.8 eV. The larger ones among them had had about 50 to 65 starts on PET-MAD, where later ones have 112."], "adsorption_energy_eV": {"reaction": "HF(g) → HF*", "rev-vdW-DF2": -0.27, "r²SCAN+rVV10": -0.4, "optB88-vdW": -0.28, "RPBE": -0.03, "range": "0.37 eV, 151% of their mean size (0.13 eV without RPBE)", "signs": "too near zero to tell"}, "desorption": {"about": "Whole, by detailed balance with an ideal gas, assuming that every collision sticks with no barrier, on 15 sites a nm². It may react sooner. The adsorbate's atoms vibrate harmonically on a rigid slab, with imaginary modes and those under 50 cm⁻¹ raised to that, which understates the entropy of what is loosely bound.", "°C": [200, 300, 400], "rev-vdW-DF2_zero_point_change_on_adsorbing_eV": 0.03, "free_energy_of_adsorption_at_10_Pa_eV": {"rev-vdW-DF2": [0.69, 0.88, 1.07], "r²SCAN+rVV10": [0.56, 0.75, 0.94], "optB88-vdW": [0.68, 0.88, 1.06]}, "log10_rate_constant_per_s": {"rev-vdW-DF2": [11.6, 12.0, 12.2], "r²SCAN+rVV10": [10.2, 10.8, 11.2], "optB88-vdW": [11.5, 11.9, 12.1], "range": [1.4, 1.2, 1.0]}, "unbound_at_this_structure_or_too_weakly_bound_for_a_rate_in": ["RPBE"]}, "in_rev-vdW-DF2": {"bonded": "no bond to the slab", "bonds_to_the_slab_Å": "none, and the nearest contact is 2.38 Å", "own_bonds_Å": {"F1–H2": 0.95}, "bader_charge_e": -0.04, "bader_charges_e": {"F1": -0.72, "H2": 0.68}, "work_function_eV": {"clean": 4.79, "with_it": 4.83}, "largest_move_of_a_slab_atom_Å": 0.05, "wavenumbers_cm-1": "57 78 125 232 413 3596", "poses_and_their_eV_above_it_on_the_structures_mesh": [["no bond to the slab", 0.0], ["no bond to the slab", 0.03]], "structure_Å": "F1 0.00 0.00 2.22; H2 0.86 -0.16 1.85"}, "run_times": ["a search for a fragment's poses with the learned potential PET-MAD (98 atoms): 207 s on 16 vCPUs (AMD EPYC).", "relaxations with a learned potential, and not DFT (98 atoms): 9 s on one shared H100.", "rev-vdW-DF2 relaxation of a slab, 5 runs (96 to 98 atoms): 26 to 152 s each on 16 vCPUs (AMD EPYC, Intel Xeon).", "rev-vdW-DF2 single point on a slab, with a search for lower electronic states, 3 runs (96 to 98 atoms): 20 to 351 s each on 16 vCPUs (AMD EPYC).", "r²SCAN+rVV10 single point on a slab, with a search for lower electronic states, 2 runs (96 to 98 atoms): 140 to 143 s each on 16 vCPUs (AMD EPYC).", "optB88-vdW single point on a slab, with a search for lower electronic states, 2 runs (96 to 98 atoms): 38 to 75 s each on 16 vCPUs (AMD EPYC, Intel Xeon).", "RPBE single point on a slab, with a search for lower electronic states, 2 runs (96 to 98 atoms): 33 to 45 s each on 16 vCPUs (AMD EPYC).", "rev-vdW-DF2 force constants of an adsorbate by finite differences in the DFT code (98 atoms): 172 s on 16 vCPUs (AMD EPYC)."]}